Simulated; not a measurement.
{"formula": "Sr2Zr3O8", "space_group": "C2/m", "property": "point defect", "of": {"defect": "O vacancy", "site": ["O", "4i", 0.3972, 0, 0.5465]}, "method": {"name": "DD-RSH-CAM supercell at one k-point, with the atoms held where r²SCAN left them after a search in PBEsol, and corrected for its size", "program": "VASP 6.6.1, with our DFT code for the band gap and the permittivities, and pydefect 0.10.1 for the correction", "known_error": "Seven anion vacancies' levels were 0.2 eV from measured ones on average."}, "notes": ["VASP then ran DD-RSH-CAM on three of the defect's structures and on the perfect cell, with the atoms held. Those are the states that were stable in r²SCAN or might become so, and the hybrid hasn't tested any other charge. The valence-band top is the perfect cell's highest level, moved by r²SCAN's step from its k-point to the true top, and the gap of 7.2 eV is DD-RSH-CAM's by our DFT code. DD-RSH-CAM's share of exact exchange falls from 100% at short range to 27% at long range, which is the inverse of the crystal's electronic permittivity, and is half way between at 0.3 Å. Where a band edge is made of d levels whose shell isn't full, DD-RSH-CAM's gap can be far too wide: by 1 to 3 eV in the monoxides from MnO to NiO (Liu et al., 2020, J. Phys.: Condens. Matter 32, 015502). In our tests it is 0.7 eV too wide in TiO₂, whose shell is empty, and in LiCoO₂, whose cobalt has no moment, it is 6.5 eV where HSE06 gives 4.2.", "The remaining notes are on the crystal's structure and ground state.", "The gap in r²SCAN is typically 20 to 30% too narrow, by our tests."], "caution": "Some of these results are doubtful; see the notes after them.", "values": {"host_band_gap_eV": 7.19, "stable_charges": [2, 1, 0], "further_charges_may_be_stable": true, "transition_levels": [{"charges": "+2/+1", "above_valence_band_eV": 4.6, "below_conduction_band_eV": 2.59}, {"charges": "+1/0", "above_valence_band_eV": 5.51, "below_conduction_band_eV": 1.68}]}, "structure": {"cell": {"a": 11.857, "b": 6.581, "c": 5.492, "beta": 110.93}, "sites": [["Sr", "4i", 0.2801, 0, 0.842], ["Zr", "2a", 0, 0, 0], ["Zr", "4h", 0, 0.2631, 0.5], ["O", "4i", 0.0966, 0, 0.4079], ["O", "4i", 0.3972, 0, 0.5465], ["O", "8j", 0.1037, 0.2163, 0.8916]], "relaxed_in": "r²SCAN", "starting_structure": "a guess, made by putting other elements into a structure that a learned potential had relaxed, and scaling its cell"}, "ground_state": {"method": "r²SCAN", "program": "our DFT code", "energy_above_hull_meV_per_atom": 62, "magnetic_order": "none"}, "notes_on_the_results": {"notes": ["Charges from +2 to 0 were calculated, in a supercell of 65 atoms whose images lie 10.0 Å apart. There, at one mean-value k-point, away from Γ, VASP relaxed eight defect structures with PBEsol, and then, with r²SCAN, the best at each charge that the defect held. A relaxation stops, often at its first step in the second functional, once it is predicted to gain under 4 meV more in the first or 8 meV in the second, and that gain is counted. One that runs out of steps may have up to 50 meV left. The size correction (after Kumagai and Oba) uses a static permittivity of 9.8 to 19.8 by axis. Of three sites it is on the one that is lowest at a charge of +2, by 0.05 and 0.24 eV in PBEsol. Its other charges were started only there, and on another site its levels may differ.", "As the Fermi level rises through the gap, the defect's charge goes from +2 to +1, then 0. (+2/+1) lies 4.60 eV above the valence-band top and 2.59 eV below the conduction-band bottom. (+1/0) lies 5.51 eV above the valence-band top and 1.68 eV below the conduction-band bottom. No negative state was found to be stable in the gap.", "Counting from the valence-band top, the study from r²SCAN's energies, in HSE06's gap of 5.5 eV, has (+2/+1) at 3.43 eV; (+1/0) at 4.41 eV. That puts (+2/+1) 2.08 eV and (+1/0) 1.10 eV below HSE06's conduction-band bottom.", "At a charge of +2, its 2 nearest Zr (at first 2.05 Å away) move about 0.3 Å outwards, and its nearest Sr (at first 2.48 Å away) moves about 0.3 Å outwards. At a charge of +1, with one unpaired electron and 59% of the atoms' spin on two Zr, its 2 nearest Zr (at first 2.05 Å away) move about 0.15 Å outwards, and its nearest Sr (at first 2.48 Å away) moves about 0.05 Å outwards. At a charge of 0, its 2 nearest Zr (at first 2.05 Å away) move about 0.05 Å outwards, and its nearest Sr (at first 2.48 Å away) moves about 0.05 Å inwards.", "At a charge of +1, DD-RSH-CAM leaves a force of 0.7 eV/Å, net of any in the perfect cell, on an atom, so that state might gain up to some tenths of an eV by relaxing.", "No run was made at a negative charge, since the search stops where PBEsol shows no level of the defect's own for more electrons, so such a state isn't ruled out."]}, "run_times": {"this_property": ["Our DFT code, r²SCAN DFPT permittivity and Born charges with their ground state (13 atoms, 48 k-points, further k-points of its own for the field's response): 11 s on 16 vCPUs (AMD EPYC).", "Our DFT code, RPA@r²SCAN dielectric matrix at one q-point with its ground state (13 atoms, 4 k-points, 835 empty bands, 150 eV screening cutoff): 17 s on 16 vCPUs (AMD EPYC).", "Our DFT code, DD-RSH-CAM single point (13 atoms, 30 k-points): 34 s on 16 vCPUs (AMD EPYC).", "Our DFT code, DD-RSH-CAM's screened stand-in single point with band energies (13 atoms, 30 k-points, bands at 6 k-points): 64 s on 16 vCPUs (AMD EPYC).", "Our DFT code, r²SCAN single point (13 atoms, 48 k-points): 6 s on 4 vCPUs (AMD EPYC).", "Our DFT code, HSE06 single point with band energies (13 atoms, 30 k-points, bands at 6 k-points): 82 s on 16 vCPUs (AMD EPYC).", "Our DFT code, r²SCAN single point with band energies (13 atoms, 100 k-points, bands at 4 k-points): 10 s on 4 vCPUs (AMD EPYC).", "Our DFT code, r²SCAN DFPT Γ-point phonons, permittivity and Born charges with their ground state (13 atoms, 48 k-points, further k-points of its own for the field's response): 20 s on 16 vCPUs (AMD EPYC).", "pydefect, finite-size charge corrections, 10 runs: 2 to 3 s each on 4 vCPUs, summing to 22 s.", "Its runs, timed or not, include those on the perfect crystal, and the semilocal search for the defect's structures."]}}